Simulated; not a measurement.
{"formula": "Ag2SeO3", "space_group": "P2_1/c", "property": "elastic stiffness", "method": {"name": "r²SCAN, from the stresses under strains of about 1% with the atoms relaxed, at 0 K", "program": "dft", "known_error": "In our tests of r²SCAN on semiconductors and insulators without moments, the bulk modulus was typically 6% from the measured one (167 crystals), and the shear modulus 4%, mostly too high (57)."}, "notes": ["The constants are the independent ones, in Voigt's notation, with x along a and y in the plane of a and b.", "The first three moduli are a polycrystal's, as Hill's means of Reuss's and Voigt's bounds, and they give the sound speeds and the Debye temperature. The hydrostatic bulk modulus is a single crystal's, in the limit of zero pressure. The minimum conductivity is Cahill's estimate of what vibrations alone would carry in the same solid fully disordered, at high temperature, and isn't the crystal's.", "An elastically stable crystal can still have unstable vibrations.", "The remaining notes are on the crystal's structure and ground state.", "r²SCAN puts Cu's and Ag's filled d levels too high, so such a compound's gap is typically 0.8 to 1.5 eV too narrow, and can close."], "structure": {"cell": {"a": 4.821, "b": 10.358, "c": 6.986, "beta": 89.7}, "sites": [["Ag", "4e", 0.2293, 0.0848, 0.1271], ["Ag", "4e", 0.2217, 0.7492, 0.0965], ["Se", "4e", 0.2515, 0.0924, 0.6578], ["O", "4e", 0.1034, 0.6064, 0.8557], ["O", "4e", 0.2739, 0.5347, 0.313], ["O", "4e", 0.3124, 0.2186, 0.812]], "relaxed_in": "r²SCAN", "starting_structure": "a calculated one from the Materials Project"}, "values": {"bulk_modulus_GPa": 45.5, "shear_modulus_GPa": 8.4, "young_modulus_GPa": 23.8, "poisson_ratio": 0.41, "elastically_stable": true, "elastic_constants_GPa": {"C11": 65.5, "C12": 42.3, "C13": 36.8, "C22": 58.6, "C23": 43.1, "C33": 48.3, "C44": 13.2, "C55": 5.8, "C66": 9.8, "C15": 2.0, "C25": -0.7, "C35": 0.6, "C46": 1.6}, "density_g_per_cm3": 6.53, "hydrostatic_bulk_modulus_GPa": 44.7, "bulk_modulus_bounds_GPa": [44.7, 46.3], "shear_modulus_bounds_GPa": [7.7, 9.1], "universal_anisotropy_index": 0.95, "bulk_over_shear_modulus": 5.41, "young_moduli_along_x_y_z_GPa": [32.2, 17.3, 15.6], "linear_compressibilities_along_x_y_z_per_TPa": [5.89, 2.38, 14.1], "longitudinal_sound_speed_km_per_s": 2.95, "transverse_sound_speed_km_per_s": 1.14, "mean_sound_speed_km_per_s": 1.29, "debye_temperature_K": 157, "minimum_lattice_thermal_conductivity_W_per_m_K": 0.49}, "measured": ["Measured: density 5.93 g/cm³ (298 K)."], "ground_state": {"method": "r²SCAN", "program": "dft", "energy_above_hull_meV_per_atom": 0, "magnetic_order": "none"}, "run_times": {"this_property": ["r²SCAN relaxation in a fixed cell for the elastic constants, 9 runs (24 atoms, 48 k-points): from 12 s (2 steps) to 41 s (6 steps) on 16 vCPUs (AMD EPYC), summing to 4.2 min."]}}